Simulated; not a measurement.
{"formula": "LaMg4Pd", "space_group": "Pmma", "property": "plasma frequency and Fermi velocity", "method": {"name": "r²SCAN", "program": "The DFT code and BoltzTraP2 26.3.1", "known_error": "In our tests on 28 metals, its plasma frequencies missed the measured ones by 13% in the median and were mostly too high, most of all in the magnets Fe and FeSn, at 1.7 and 2.6 times the measured."}, "notes": ["BoltzTraP2 interpolated the bands from 6050 irreducible k-points. The sums over the Fermi surface are at 300 K, without spin–orbit coupling. The plasma frequency is Drude's, unscreened. All electrons are taken to have one mean free path λ, which isn't calculated. Correlations that make electrons heavier are left out."], "structure": {"cell": {"a": 8.763, "b": 4.301, "c": 7.567}, "sites": [["La", "2e", 0.25, 0, 0.4032], ["Mg", "2a", 0, 0, 0], ["Mg", "2f", 0.25, 0.5, 0.0416], ["Mg", "4j", 0.0613, 0.5, 0.7033], ["Pd", "2e", 0.25, 0, 0.797]], "relaxed_in": "r²SCAN", "starting_structure": "a calculated one from the Alexandria database"}, "values": {"plasma_frequency_eV": 3.26, "rms_fermi_velocity_1e5_m_per_s": 3.63, "resistivity_times_mean_free_path_1e-16_ohm_m2": 18.6, "lowest_plasma_frequency_eV": 2.69, "highest_plasma_frequency_eV": 3.83, "resistivity_times_mean_free_path_along_best_axis_1e-16_ohm_m2": 14.5, "resistivity_times_mean_free_path_along_worst_axis_1e-16_ohm_m2": 23.8}, "ground_state": {"method": "r²SCAN", "program": "dft", "energy_above_hull_meV_per_atom": 14, "magnetic_order": "none"}, "notes_on_the_results": {"notes": ["The plasma frequency is 3.83 eV along b, 3.16 along a and 2.69 along c, with a root mean square of 3.26. On their own k-mesh, these sums have 0.73 states per eV and atom at the Fermi level.", "The resistivity times λ is 14.5 × 10⁻¹⁶ Ω m² along b, 19.8 along a and 23.8 along c, with a harmonic mean of 18.6."]}, "run_times": {"this_property": ["r²SCAN single point with band energies, 15 runs (12 atoms, 168 k-points): from 10 s (bands at 60 k-points) to 48 s (bands at 1,513 k-points) on 16 vCPUs (AMD EPYC), summing to 7.2 min.", "BoltzTraP2, band interpolation and Boltzmann transport, 5 runs (12 atoms, 7 bands): from 2 s (60 irreducible k-points) to 33 s (2,232 irreducible k-points) on 4 vCPUs (AMD EPYC), summing to 49 s.", "BoltzTraP2, band interpolation and Boltzmann transport (12 atoms, 7 bands, 6,050 irreducible k-points): 2.4 min on 32 vCPUs (AMD EPYC).", "Together these used 3.3 vCPU-hours."]}}